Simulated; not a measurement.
{"formula": "HoSI", "space_group": "Pmmn", "property": "electric field gradients and quadrupole couplings", "method": {"name": "r²SCAN+rVV10", "program": "our DFT code", "known_error": "In our tests on 74 crystals, 83 quadrupole couplings of various elements lay typically 10% from the measured ones, and within 25% four times in five, though small ones can be far off."}, "notes": ["The gradients are for atoms at rest. Vzz is the tensor's principal value of largest size. A coupling is the size of eQVzz/h, for the isotope's tabulated quadrupole moment Q (Stone, IAEA, INDC(NDS)-0833, 2021).", "Spin–orbit coupling is left out, which can move the gradients at and beside I. In our tests it moved some heavy elements' by next to nothing, and Bi's in Bi₂Se₃ by over half.", "Any hyperfine field from the 4f moments of Ho is left out.", "The remaining notes are on the crystal's structure and ground state.", "Ho is calculated as trivalent, with its 4f electrons held in the core, so their moment and levels are left out. Its PAW file is pslibrary's, regenerated with an added f projector that was set by agreement with VASP.", "The gap in r²SCAN+rVV10 is usually too narrow, but the 4f levels that are left out, above all Pr's and Tb's, can really lie inside a wide gap, and make the real one narrower still.", "With spin–orbit coupling a gap in r²SCAN+rVV10 is usually too narrow, so it needn't be nearer the real one than the gap without.", "The ground state's values with spin–orbit coupling are our DFT code's without it, plus the changes that VASP finds in r²SCAN, since our DFT code can't add it with our PAW files that hold 4f electrons in the core."], "caution": "Some of these results are doubtful; see the notes after them.", "structure": {"origin_choice": 2, "cell": {"a": 4.133, "b": 5.307, "c": 9.135}, "sites": [["Ho", "2a", 0.25, 0.25, 0.1209], ["S", "2b", 0.25, 0.75, 0.0724], ["I", "2b", 0.25, 0.75, 0.6393]], "relaxed_in": "r²SCAN+rVV10", "starting_structure": "a calculated one from the Materials Project"}, "values": {"sites": {"Ho": {"Vzz_1e21_V_per_m2": null}, "S": {"Vzz_1e21_V_per_m2": -0.43, "asymmetry": 0.85, "isotope": "33S", "quadrupole_coupling_size_MHz": 0.714, "highest_NQR_line_MHz": 0.398}, "I": {"Vzz_1e21_V_per_m2": -11.4, "asymmetry": 0.16, "Vzz_axis": "along b", "isotope": "127I", "quadrupole_coupling_size_MHz": 189, "highest_NQR_line_MHz": 56.5}}}, "ground_state": {"method": "r²SCAN+rVV10", "program": "our DFT code", "energy_above_hull_meV_per_atom": 0, "magnetic_order_without_4f_moments": "none"}, "notes_on_the_results": {"notes": ["In 10²¹ V/m², Vzz comes out as +2.87 (asymmetry 0.21) at Ho. That isn't given as a value, since the 4f electrons are frozen as a round shell, which leaves out their own gradient.", "By Löwdin's projections, I's p orbital along the axis of Vzz holds 1.84 electrons, and the two across it 1.73 each on average. These counts move charge from anions to cations, so they compare only between sites with like neighbours, and to about 0.03 electron. In our tests an imbalance of under 0.2 electron followed the gradient poorly.", "Where the asymmetry is near 1, Vzz's sign and axis say little.", "The remaining notes are on the crystal's structure and ground state.", "The ground state's band edges weren't searched for again with spin–orbit coupling, so its gap with that may be too wide."]}, "run_times": {"this_property": ["Our DFT code, r²SCAN+rVV10 single point with electric field gradients (6 atoms, 180 k-points): 12 s on 4 vCPUs (AMD EPYC).", "Our DFT code, r²SCAN+rVV10 single point (6 atoms, 180 k-points): 14 s on 4 vCPUs (AMD EPYC).", "Together these used 1.7 vCPU-minutes."]}}